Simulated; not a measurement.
{"formula": "Cs3PtO4", "space_group": "I4/mmm", "property": "magnetocrystalline anisotropy and orbital moments", "method": {"name": "r²SCAN with spin–orbit coupling, in the projected form, by second variation, and then self-consistently, without the spins' canting", "program": "dft", "known_error": "Our tests hardly cover such a crystal, and so don't give its error. r²SCAN has no unique form for spins that can tilt. On 60 random magnets with small cells, in the DFT code but with older PAW data and coarser k-meshes, the spin–orbit part in its multicollinear form, which we trust less, differed from the projected form's by a median of 21%, and had the other sign for 6."}, "notes": ["In the calculated order, spins are opposed in all of the Pt–Pt pairs at 6.24 Å and in none at 6.86 Å. The real crystal's pattern can be another.", "With 4d and 5d ions we have set three insulators against measurements, whose sizes are uncertain by a factor of two or three. For SrRu₂O₆ and NaOsO₃ r²SCAN gave the measured easy axis, but a smaller size, by up to about five times, or fifteen with canting left out. For (NH₄)₂ReF₆, with rubidium standing in for its ammonium, it gave about twice the size that a powder's susceptibility suggests, and the other sign.", "The anisotropy is for 0 K, and includes the dipolar energy. We haven't tested the orbital moments against measurements.", "The remaining notes are on the crystal's structure and ground state.", "The magnetic orders were compared without spin–orbit coupling, which is strong on Pt, and can change which is lowest.", "r²SCAN can choose the wrong magnetic order, or give one to a crystal that really has none."], "caution": "Some of these results are doubtful; see the notes after them.", "structure": {"cell": {"a": 6.858, "c": 7.839}, "sites": [["Cs", "2a", 0, 0, 0], ["Cs", "4d", 0, 0.5, 0.25], ["Pt", "2b", 0, 0, 0.5], ["O", "8h", 0.3055, 0.3055, 0]], "relaxed_in": "r²SCAN", "starting_structure": "a calculated one from the Alexandria database"}, "values": {"anisotropy_constant_MJ_per_m3": 15.6, "anisotropy_energy_meV_per_magnetic_atom": 18, "easy_axis": "c", "direction_is_clear_of_the_known_error": null, "orbital_moments_μB": {"spins along c": {"Pt": -0.005, "O": 0.029}, "spins along a": {"Pt": 0.162, "O": 0.001}}}, "ground_state": {"method": "r²SCAN", "program": "dft", "energy_above_hull_meV_per_atom": 0, "magnetic_order": "antiferromagnetic"}, "notes_on_the_results": {"notes": ["These values may be far off, even in sign, since it is an insulator whose Pt has 4 of one spin's d orbitals, and 1 of the other's, over 80% full.", "Spin–orbit coupling is added to the collinear state by second variation, and then self-consistently. In r²SCAN the spin moments within atomic spheres are Pt ±0.85, O ±0.39 μB. The magnetic atoms are taken to be those of Pt. Without spin–orbit coupling, and on a rough k-mesh, the gap is about 0.9 eV. With the coupling, the narrowest in the self-consistent runs is 0.78 eV.", "The easy axis comes out as c. Spins at right angles to it, along a, cost 17.94 meV per magnetic atom more, so K = 15.59 MJ/m³.", "In meV per magnetic atom, the energy along a less that along c is made of +17.76 from spin–orbit coupling in second variation, +0.21 from making it self-consistent and −0.03 from the dipolar fields between the atoms (without a sample's shape). Half the change in each element's spin–orbit energy is Cs −0.12, Pt +19.25, O +0.65. That splits what two elements cause together equally between them, and would add up to the first part if second order were exact.", "Orbital moments are means over a site's atoms, projected on orthogonalised (Löwdin) atomic orbitals, in second variation, and positive where parallel to the atom's spin.", "The dipolar part is summed over the spin density of the run without spin–orbit coupling. It leaves out each atom's field on itself, taking an atom to be all the points that lie nearest to it.", "In its projected form, r²SCAN sees the spin density only along the direction that is being tested, so a tilt of the spins away from that direction has no exchange field. Symmetry lets the spins cant when they lie along some of these directions. The projected form leaves out the energy of that canting, which can exceed the whole anisotropy, and reverse its sign. Second variation in the multicollinear form, which includes canting but can also give an ion a false anisotropy, above all one of spin ½, would make the whole energy along a less that along c +16.55 meV per magnetic atom, in place of +17.94.", "The finest k-mesh has 432 points, with a smearing of 0.05 eV. The directions are compared by their free energies at that smearing. The PAW data and the cutoff, of 627 eV, are the defaults of the DFT code.", "The remaining notes are on the crystal's structure and ground state.", "Without a U, the gap in r²SCAN of a compound with moments on an open d shell can be several times too narrow."]}, "run_times": {"this_property": ["r²SCAN single point (16 atoms, 54 k-points, spin-polarised): 11 s on 16 vCPUs (Intel Xeon).", "NumPy and SciPy, dipolar sum over the spin density: 6 s on 16 vCPUs (Intel Xeon).", "r²SCAN single point with force-theorem magnetic anisotropy, continued from the converged state (16 atoms, 54 k-points, 432-point k-mesh for the non-self-consistent bands, spin-polarised): 1.7 min on 16 vCPUs (Intel Xeon).", "r²SCAN+SOC single point, 2 runs (16 atoms, 432 k-points, non-collinear): 2.2 to 3.4 min each on 16 vCPUs (Intel Xeon).", "r²SCAN single point with force-theorem magnetic anisotropy (16 atoms, 54 k-points, 432-point k-mesh for the non-self-consistent bands, spin-polarised): 2.1 min on 16 vCPUs (Intel Xeon).", "Together these used 2.6 vCPU-hours."]}}